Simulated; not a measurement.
{"formula": "ScCu2Zn", "space_group": "Fm-3m", "property": "plasma frequency and Fermi velocity", "method": {"name": "r²SCAN", "program": "The DFT code and BoltzTraP2 26.3.1", "known_error": "In our tests on 28 metals, its plasma frequencies missed the measured ones by 13% in the median and were mostly too high, most of all in the magnets Fe and FeSn, at 1.7 and 2.6 times the measured."}, "notes": ["BoltzTraP2 interpolated the bands from 286 irreducible k-points. The sums over the Fermi surface are at 300 K, without spin–orbit coupling. The plasma frequency is Drude's, unscreened. All electrons are taken to have one mean free path λ, which isn't calculated. Correlations that make electrons heavier are left out."], "structure": {"cell": {"a": 6.129}, "sites": [["Sc", "4a", 0, 0, 0], ["Cu", "8c", 0.25, 0.25, 0.25], ["Zn", "4b", 0.5, 0.5, 0.5]], "relaxed_in": "r²SCAN", "starting_structure": "a calculated one from the Materials Project"}, "values": {"plasma_frequency_eV": 5.72, "rms_fermi_velocity_1e5_m_per_s": 5.62, "resistivity_times_mean_free_path_1e-16_ohm_m2": 9.05}, "ground_state": {"method": "r²SCAN", "program": "dft", "energy_above_hull_meV_per_atom": 26, "magnetic_order": "none"}, "notes_on_the_results": {"notes": ["On their own k-mesh, these sums have 0.57 states per eV and atom at the Fermi level."]}, "run_times": {"this_property": ["r²SCAN single point with band energies, 5 runs (4 atoms, 9×9×9 k-mesh): from 6 s (bands at 56 k-points) to 10 s (bands at 320 k-points) on 4 vCPUs (AMD EPYC), summing to 40 s.", "BoltzTraP2, band interpolation and Boltzmann transport, 3 runs (4 atoms, 4 bands): from 7 s (56 irreducible k-points) to 12 s (286 irreducible k-points) on 4 vCPUs (AMD EPYC), summing to 27 s.", "Together these used 4.5 vCPU-minutes."]}}